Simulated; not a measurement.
{"formula": "Mg4MnS5", "space_group": "C2/m", "property": "refractive index and optical absorption", "method": {"name": "r²SCAN by independent particles, moved to HSE06's gap, without excitons, local fields, phonons or spin–orbit coupling", "program": "dft", "known_error": "We have no test on magnets, and in our tests on 54 other crystals with direct gaps over 1.2 eV, it missed the refractive index measured below the gap by 3% on average."}, "notes": ["In a magnet one shift for all transitions is crude, and those within an ion's own shell, which colour many such crystals, are missing.", "The onsets share the error of HSE06's gap. In our tests on eight chalcogenides of divalent manganese, HSE06 missed the measured gap by 0.3 eV on average, and was about 1 eV too narrow in the one oxide.", "The remaining notes are on the crystal's structure and ground state.", "A non-collinear magnetic order, of which none was calculated, may be lower.", "r²SCAN can choose the wrong magnetic order, or give one to a crystal that really has none."], "caution": "The crystal's structure or ground state is in some doubt; see the notes after the results.", "values": {"refractive_index_at_long_wavelengths": 2.25, "electronic_permittivity": 5.07, "refractive_index_at_589_nm": 2.32, "birefringence_at_long_wavelengths": 0.005, "birefringence_at_589_nm": 0.006, "abbe_number": 24, "onset_of_direct_absorption_at_1_per_μm_eV": 3.8, "onset_above_band_gap_eV": 0.35, "onset_of_direct_absorption_at_10_per_μm_eV": 4.87, "direct_absorption_at_589_nm_per_μm": 0, "efficiency_of_an_ideal_solar_cell_0.5_μm_thick_by_direct_absorption_percent": 0.3}, "structure": {"cell": {"a": 12.201, "b": 3.679, "c": 9.012, "beta": 119.5}, "sites": [["Mg", "4i", 0.2004, 0, 0.7999], ["Mg", "4i", 0.4005, 0, 0.6008], ["Mn", "2a", 0, 0, 0], ["S", "2c", 0, 0, 0.5], ["S", "4i", 0.1999, 0, 0.3], ["S", "4i", 0.4, 0, 0.0999]], "relaxed_in": "r²SCAN", "starting_structure": "a calculated one from the Alexandria database"}, "ground_state": {"method": "r²SCAN", "program": "dft", "energy_above_hull_meV_per_atom": 15, "magnetic_order": "antiferromagnetic"}, "notes_on_the_results": {"notes": ["Every transition is moved up by 1.01 eV, which makes the least direct gap 3.61 eV, as in HSE06. The band gap in HSE06 is 3.45 eV, and without phonons nothing is absorbed between the two.", "The transition across r²SCAN's least direct gap is forbidden or nearly so: its Kane energy 2|p|²/m is under 0.01 eV. The first transition at that point whose mean Kane energy is 1 eV or more lies 1.99 eV higher.", "Some polarisation reaches 1 per μm at 3.72 eV, and at 3.96 eV all of them do, a spread of 0.24 eV. The first polarisation lies at 24° from b and the last at 54° from c, 87° apart.", "Up to 11 eV, the mean ε₂, smoothed, has a peak of 11 at 7.9 eV.", "The remaining notes are on the crystal's structure and ground state.", "Without a U, the gap in r²SCAN of a compound with moments on an open d shell can be several times too narrow."]}, "run_times": {"this_property": ["HSE06 single point with band energies (40 atoms, 12 k-points, bands at 6 k-points, spin-polarised): 2.2 min on 32 vCPUs (Intel Xeon).", "r²SCAN single point with independent-particle optics, 2 runs (40 atoms, 72 k-points, spin-polarised): 1.9 min (1 k-point for the optics, 88 empty bands) and 69 min (160 empty bands) on 16 vCPUs (AMD EPYC).", "Together these used 20 vCPU-hours."]}}